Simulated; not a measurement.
{"formula": "AlTaO4", "space_group": "C2/m", "property": "point defect", "of": {"defect": "Ta on Al's site"}, "method": {"name": "r²SCAN supercell at one k-point, searched from several starting structures in PBEsol, relaxed in VASP, given its energies by single points in our DFT code, corrected for its size, and set against HSE06's band edges", "program": "VASP 6.6.1 for the supercells' structures, with our DFT code for their energies, our DFT code for the band edges and the permittivity, and pydefect 0.10.1 for the correction", "known_error": "This sort of defect wasn't checked systematically, but donors' levels deeper than 0.1 eV were 0.4 eV from measured ones on average, and anion vacancies' 0.6 eV; formation energies were 0.5 eV off for Schottky and Frenkel pairs, nearly all in halides, and a like calculation of neutral oxygen vacancies was 0.8 eV off. All those tests but the oxygen vacancies' had VASP's energies for the supercells, and not our DFT code's. The cells weren't relaxed again in our DFT code, which would usually change the energies only slightly. A capture's relaxation and emission peak are more sensitive to that."}, "notes": ["Charges from +2 to −2 were calculated, in a supercell of 96 atoms whose images lie 9.9 Å apart. There, at one mean-value k-point, away from Γ, VASP relaxed 17 defect structures with PBEsol, and then, with r²SCAN, the best at each charge that the defect held. A relaxation stops, often at its first step in the second functional, once it is predicted to gain under 4 meV more in the first or 8 meV in the second, and that gain is counted. One that runs out of steps may have up to 50 meV left. The size correction (after Kumagai and Oba) uses a static permittivity of 9.0 to 13.3 by axis.", "Where Ta has a partly filled d or f shell, its levels are less sure, since r²SCAN misplaces such a shell.", "Only the nearest neighbours are listed, so longer bonds may be left out. In such a compound of Ta, HSE06's gap may be too wide as well as too narrow, and the levels' depths err with it. The edges' error also passes into the formation energies of charged states, and of those with a shallow or localised carrier.", "The remaining notes are on the crystal's structure and ground state.", "A real form can lie above another if it is made at high pressure or temperature. DFT can also misrank two forms, as r²SCAN puts rutile above anatase, and hcp Co above bcc.", "In a wide-gap oxide of Ti, V, Nb, Ta, Mo or W, the gap in r²SCAN is typically 0 to 15% below the measured edge of absorption, by our tests."], "structure": {"cell": {"a": 12.131, "b": 3.779, "c": 6.457, "beta": 107.69}, "sites": [["Al", "4i", 0.2009, 0, 0.3208], ["Ta", "4i", 0.1057, 0, 0.7334], ["O", "4i", 0.0576, 0, 0.3646], ["O", "4i", 0.1413, 0, 0.026], ["O", "4i", 0.2623, 0, 0.642], ["O", "4i", 0.3585, 0, 0.2974]], "relaxed_in": "r²SCAN", "starting_structure": "a measured one from the Crystallography Open Database"}, "values": {"host_band_gap_eV": 5.74, "stable_charges": [2, 1, 0, -1], "transition_levels": [{"charges": "+2/+1", "above_valence_band_eV": 4.35, "below_conduction_band_eV": 1.4}, {"charges": "+1/0", "above_valence_band_eV": 4.69, "below_conduction_band_eV": 1.05}, {"charges": "0/-1", "above_valence_band_eV": 5.16, "below_conduction_band_eV": 0.58}], "formation_energy_with_fermi_level_at_valence_band_top_eV": {"+2": -7.4, "+1": -3.05, "0": 1.64, "-1": 6.8, "-2": 12.93}, "formation_energy_with_fermi_level_in_mid_gap_eV": -1.65, "growth_for_these_energies": {"favours_the_defect": "most", "chemical_potentials_from_elements_at_0_K_eV": {"Ta": -0.15, "Al": -1.99}, "in_equilibrium_with": ["solid Ta₂O₅ (structure by analogy)", "solid Al₂Ta₆O₁₁ from our own calculations"]}, "opposite_growth": {"chemical_potentials_from_elements_at_0_K_eV": {"Ta": -8.19, "Al": -6.62}, "in_equilibrium_with": ["O₂ gas at 1000 K and 1 bar", "solid Al₂O₃ from the Materials Project"], "adds_to_formation_energy_eV": 3.41}, "unpaired_electrons": {"+2": 0, "+1": 1, "0": 0, "-1": 1}, "capture_of_a_carrier": {"charge_before": 1, "captures": "hole", "zero_phonon_line_eV": 4.35, "relaxation_energy_eV": 0.69, "mean_phonon_energy_meV": 93, "huang_rhys_factor": 7.4, "classical_barrier_to_nonradiative_capture_eV": 4.86, "emission_peak_if_radiative_eV": 3.66, "emission_width_at_300_K_eV": 0.61}}, "ground_state": {"method": "r²SCAN", "program": "our DFT code", "energy_above_hull_meV_per_atom": 7, "magnetic_order": "none"}, "notes_on_the_results": {"notes": ["Aligned by the mean electrostatic potential, HSE06's valence-band top lies 0.76 eV below r²SCAN's, and its conduction-band bottom 0.33 eV above r²SCAN's, whose gap is 4.65 eV with the supercell's settings. These values leave out spin–orbit coupling, which hardly changes the ground state's gap. Unless it is said below, a deep level stays put while those edges move, so its depth changes by that edge's shift.", "The formation energies and levels are from single points in our DFT code with r²SCAN, at the same k-point, on the structures that VASP relaxed: the perfect cell's and the defect's at charges of +2, +1, 0, −1 and −2. The elements' energies are our DFT code's too, as the chemical potentials are. The structures, the spins, the orbitals that decide which states count and the relaxation that follows a capture are VASP's. So are r²SCAN's own gap and band edges above, and the energy by which the perfect crystal traps a carrier, which therefore compares only roughly with the energies here.", "At a charge of +2, it has 6 O at 1.85 to 2.11 Å, where Al had 6 O at 1.82 to 1.98 Å. At a charge of +1, with one unpaired electron and 54% of the atoms' spin on one Ta, it has 6 O at 1.87 to 2.14 Å, where Al had 6 O at 1.82 to 1.98 Å. At a charge of 0, it has 6 O at 1.87 to 2.14 Å, where Al had 6 O at 1.82 to 1.98 Å, and lies 0.3 Å off the site. At a charge of −1, with one unpaired electron and 65% of the atoms' spin on two Ta, it has 6 O at 1.85 to 2.15 Å, where Al had 6 O at 1.82 to 1.98 Å, and lies 0.3 Å off the site.", "At a charge of −2 it or the atoms near it can rearrange, but the best such structure that was found misses being stable by 0.39 eV where it comes nearest: it has 5 O at 1.96 to 2.19 Å, where Al had 6 O at 1.82 to 1.98 Å (of which 1 O is now 2.40 Å away), and lies 0.5 Å off the site, and one O atom has moved 1.2 Å off its site.", "At a charge of +1 the defect can capture a hole from the valence-band top, which frees 4.35 eV. The atoms then move, by 1.1 amu^½ Å in mass-weighted distance, and give 0.69 eV to phonons, so the emission peaks at 3.66 eV. Of that relaxation, 0.32 eV is the correction for the cell's size, mostly for the ions' polarisation beyond it. The motion and its forces are only those within the cell. By the forces that set off that motion, the phonons' mean energy is 93 meV, and so the Huang–Rhys factor is 7.4. That makes the band 0.59 eV wide at half its height in the cold, and 0.61 eV at 300 K. The two states' parabolas cross 4.9 eV up, which is the classical barrier to capture without light. Any error in HSE06's gap passes into these energies. Stiff modes rule the phonons' mean energy, so the Huang–Rhys factor is a lower bound. The hole is taken from its band's edge, though by this method it first traps itself in this crystal, by 0.71 eV, which would lower the zero-phonon line by as much. In our tests in GaN, this method's emission peaks were 0.15 to 0.9 eV too low.", "O₂ is taken as no richer than at 1000 K and 1 bar, and all else is at 0 K. With the Fermi level less than 3.70 eV above the valence-band top its energy is below zero, so it would form until it had pushed the Fermi level back.", "The remaining notes are on the crystal's structure and ground state.", "The crystal lies 7 meV per atom above another structure of this formula, a measured one (COD 9004254) in space group Pbcn."]}, "run_times": {"this_property": ["Our DFT code, r²SCAN single point, 7 runs: from 5 s (12 atoms, 72 k-points) to 1.9 min (96 atoms, 1 k-point, spin-polarised, charged cell) on 4 vCPUs (Intel Xeon), summing to 6.6 min.", "Our DFT code, HSE06 single point with band energies (12 atoms, 36 k-points, bands at 7 k-points): 35 s on 16 vCPUs (AMD EPYC).", "Our DFT code, r²SCAN single point with band energies (12 atoms, 128 k-points, bands at 4 k-points): 8 s on 4 vCPUs (AMD EPYC).", "Our DFT code, r²SCAN DFPT Γ-point phonons, permittivity and Born charges with their ground state (12 atoms, 72 k-points, further k-points of its own for the field's response): 15 s on 16 vCPUs (AMD EPYC).", "pydefect, finite-size charge corrections, 18 runs: 2 to 4 s each on 4 vCPUs (AMD EPYC), summing to 55 s.", "Its runs, timed or not, include those on the perfect crystal, and any on an element, but not those behind its hull of competing phases."]}}